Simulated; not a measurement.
{"formula": "MgHgSe2", "space_group": "P1", "property": "phonon spectrum", "method": {"name": "harmonic phonons by finite displacements in r²SCAN+rVV10", "program": "The DFT code for the forces and phonopy 4.13 for the interpolation, with our own scripts for the force constants and sums", "known_error": "In our tests of r²SCAN on insulators without moments, the highest optical frequency at Γ, without any longitudinal shift, was typically 1.3% from the measured one (91 crystals) and the entropy at 298 K 1.2% (62), with nine in ten within about 6 and 4%, but one soft polar mode was 30% too low."}, "notes": ["The force constants are from frozen waves at 8 distinct wavevectors, on a superlattice that is at least 8 Å across.", "The LO–TO splitting is from Born charges and ε∞ found by perturbation theory with r²SCAN.", "The optical frequencies at Γ are without the shift of the longitudinal modes.", "The sums over the modes are given whether or not the crystal survives to each temperature, and leave out anharmonicity and thermal expansion.", "An instability between the calculated wavevectors could be missed, as could a weak one to a uniform strain.", "The Debye temperature is that of a Debye spectrum with the same mean frequency, and can lie far from the usual one, which rests on the sound waves.", "The dispersion's lines are in the reciprocal axes of the conventional cell, and run from Γ up to the wave that doubles the primitive cell. A point with * is interpolated, which is least sure for the lowest branches, and can make a real mode imaginary. At ζ = 0 the longitudinal modes have their shift for that direction. On a superlattice under 10 Å across, a low mode with * can be off by half or more, as one was in our test of HfVGe. Here the interpolation may well make the lowest modes too soft.", "Wavevectors q are in the reciprocal axes of the conventional cell.", "The values leave out spin–orbit coupling.", "The remaining notes are on the crystal's structure and ground state.", "The gap in r²SCAN+rVV10 is typically 20 to 30% too narrow, by our tests."], "caution": "Some of these results are doubtful; see the notes after them.", "structure": {"cell": {"a": 4.01, "b": 6.651, "c": 8.079, "alpha": 89.31, "beta": 77.07, "gamma": 87.2}, "sites": [["Mg", "1a", 0, 0, 0], ["Mg", "1a", 0.3419, 0.4776, 0.3008], ["Hg", "1a", 0.7243, 0.5425, 0.8002], ["Hg", "1a", 0.8851, 0.0084, 0.5221], ["Se", "1a", 0.2392, 0.6873, 0.576], ["Se", "1a", 0.4834, 0.7513, 0.0763], ["Se", "1a", 0.5816, 0.1691, 0.8182], ["Se", "1a", 0.8788, 0.2402, 0.2658]], "relaxed_in": "r²SCAN+rVV10", "starting_structure": "a calculated one from the Alexandria database"}, "values": {"has_imaginary_modes": false, "highest_frequency_cm-1": 330, "optical_frequencies_at_gamma_cm-1": [23, 31, 40, 50, 52, 71, 86, 99, 125, 153, 159, 162, 169, 186, 201, 225, 243, 263, 266, 270, 314], "highest_longitudinal_frequency_at_gamma_cm-1": 330, "frequencies_at_zone_boundary_cm-1": {"q = (0, 0, 1/2)": [16, 24, 28, 31, 38, 46, 52, 53, 76, 88, 96, 120, 152, 158, 172, 175, 184, 202, 234, 242, 262, 266, 292, 312], "q = (0, 1/2, 0)": [20, 22, 25, 27, 35, 40, 48, 50, 76, 91, 112, 123, 147, 150, 170, 177, 190, 195, 226, 250, 264, 273, 275, 325], "q = (0, 1/2, 1/2)": [20, 24, 31, 31, 36, 48, 52, 54, 77, 91, 114, 128, 146, 153, 162, 177, 189, 195, 232, 246, 264, 268, 280, 314], "q = (1/2, 1/2, 0)": [21, 33, 34, 40, 47, 54, 79, 85, 88, 104, 133, 147, 150, 156, 171, 176, 186, 190, 213, 233, 270, 274, 278, 302], "q = (1/2, 1/2, 1/2)": [23, 29, 36, 40, 45, 54, 79, 85, 90, 103, 130, 147, 151, 153, 173, 175, 186, 190, 212, 233, 265, 274, 283, 305], "q = (1/2, 0, 1/2)": [24, 28, 36, 41, 45, 57, 82, 85, 91, 100, 130, 142, 150, 160, 165, 170, 181, 197, 213, 234, 270, 279, 285, 304], "q = (1/2, 0, 0)": [24, 34, 38, 40, 43, 56, 82, 85, 92, 98, 129, 147, 153, 161, 161, 170, 184, 194, 213, 234, 271, 278, 286, 302]}, "dispersion_cm-1": {"(ζ, 0, 0)": {"ζ = 0": [0, 0, 0, 23, 31, 43, 50, 52, 71, 88, 100, 129, 155, 159, 164, 169, 186, 201, 231, 245, 264, 269, 298, 316], "ζ = 1/8*": [4, 12, 20, 28, 34, 47, 58, 64, 71, 90, 103, 131, 154, 159, 164, 170, 186, 200, 229, 244, 264, 270, 296, 313], "ζ = 1/4*": [17, 22, 26, 34, 41, 46, 71, 78, 85, 98, 111, 136, 152, 158, 163, 172, 185, 197, 223, 238, 267, 273, 292, 308], "ζ = 3/8*": [23, 30, 34, 39, 44, 51, 77, 81, 91, 107, 122, 143, 151, 159, 163, 172, 185, 195, 216, 235, 270, 277, 288, 304], "ζ = 1/2": [24, 34, 38, 40, 43, 56, 82, 85, 92, 98, 129, 147, 153, 161, 161, 170, 184, 194, 213, 234, 271, 278, 286, 302]}, "(0, ζ, 0)": {"ζ = 0": [0, 0, 0, 23, 31, 40, 50, 52, 74, 86, 99, 125, 153, 159, 165, 172, 193, 204, 226, 248, 266, 268, 276, 330], "ζ = 1/8*": [4, 12, 20, 23, 33, 40, 48, 51, 72, 87, 100, 125, 153, 159, 164, 172, 192, 203, 226, 248, 265, 269, 276, 329], "ζ = 1/4*": [13, 19, 21, 28, 38, 42, 44, 51, 69, 89, 104, 126, 152, 155, 166, 174, 191, 201, 226, 249, 265, 271, 276, 328], "ζ = 3/8*": [18, 21, 24, 28, 36, 40, 48, 51, 72, 90, 109, 126, 149, 151, 169, 176, 189, 197, 226, 250, 265, 272, 275, 326], "ζ = 1/2": [20, 22, 25, 27, 35, 40, 48, 50, 76, 91, 112, 123, 147, 150, 170, 177, 190, 195, 226, 250, 264, 273, 275, 325]}, "(0, 0, ζ)": {"ζ = 0": [0, 0, 0, 23, 31, 40, 50, 53, 71, 86, 99, 127, 153, 160, 168, 171, 190, 201, 234, 244, 264, 266, 292, 316], "ζ = 1/8*": [5, 9, 18, 24, 31, 40, 50, 53, 72, 86, 99, 126, 153, 160, 169, 171, 190, 201, 234, 244, 263, 266, 292, 315], "ζ = 1/4*": [10, 18, 25, 31, 34, 41, 49, 52, 73, 87, 98, 124, 153, 160, 170, 172, 188, 201, 234, 243, 263, 266, 292, 314], "ζ = 3/8*": [14, 24, 25, 32, 37, 45, 51, 52, 75, 88, 97, 121, 152, 159, 172, 174, 186, 201, 234, 242, 263, 266, 292, 313], "ζ = 1/2": [16, 24, 28, 31, 38, 46, 52, 53, 76, 88, 96, 120, 152, 158, 172, 175, 184, 202, 234, 242, 262, 266, 292, 312]}}, "density_of_states": {"bin_width_cm-1": 20, "percent_of_modes": [3, 15, 9, 6, 7, 4, 4, 10, 9, 8, 2, 5, 2, 10, 3, 4, 0]}, "mean_frequency_cm-1": 141, "mean_frequency_by_element_cm-1": {"Mg": 233, "Hg": 61, "Se": 136}, "debye_temperature_of_the_mean_frequency_K": 271, "widest_gap_cm-1": 8, "branch_groups": [{"branches": 18, "range_cm-1": [0, 204], "kinetic_energy_percent": {"Se": 60, "Hg": 33}}, {"branches": 6, "range_cm-1": [212, 330], "kinetic_energy_percent": {"Mg": 80, "Se": 19}}], "zero_point_energy_meV_per_atom": 26.3, "vibrational_free_energy_meV_per_atom": {"50 K": 24, "100 K": 17, "200 K": -11, "298 K": -49, "600 K": -211, "1000 K": -484}, "vibrational_entropy_J_per_K_mol_atoms": {"50 K": 9.4, "100 K": 19.0, "200 K": 33.0, "298 K": 42.2, "600 K": 59.1, "1000 K": 71.8}, "isochoric_heat_capacity_J_per_K_mol_atoms": {"50 K": 10.6, "100 K": 17.4, "200 K": 22.3, "298 K": 23.7, "600 K": 24.6, "1000 K": 24.8}, "isochoric_specific_heat_at_298_K_J_per_g_K": 0.247, "mean_on_site_force_constant_N_per_m": {"Mg": 86, "Hg": 78, "Se": 106}, "rms_displacement_along_one_axis_at_298_K_Å": null, "rms_displacement_along_one_axis_at_0_K_Å": null, "rms_displacement_by_axis_at_298_K_Å": null}, "ground_state": {"method": "r²SCAN+rVV10", "program": "dft", "energy_above_hull_meV_per_atom": 69, "magnetic_order": "none"}, "notes_on_the_results": {"notes": ["No mode is imaginary at the wavevectors that were calculated. Between them the interpolation dips to 9i cm⁻¹ in a few modes, which is probably its own error. Calculated directly at q = (1/6, 0, 1/6), where it gave 9i, the lowest mode is 15 cm⁻¹.", "The zone's boundary is listed only where a wave doubles the cell. The softest mode there has 60% of its kinetic energy on Hg and 36% on Se, and moves the atoms mostly along a. Hg moves furthest.", "The displacements are unsettled and may be far off, and the sums at 50 to 200 K are less sure than the rest, since they rest on the longest waves, which the interpolation makes too soft.", "The remaining notes are on the crystal's structure and ground state.", "Another structure of this formula, one from Alexandria in space group Pmn2_1, lies 34 meV per atom below the crystal."]}, "run_times": {"this_property": ["r²SCAN+rVV10 single point, 251 runs: from 5 s (8 atoms, 128 k-points) to 2.8 min (48 atoms, 24 k-points) on 16 vCPUs, summing to 1.8 h.", "r²SCAN DFPT permittivity and Born charges with their ground state (8 atoms, 108 k-points, further k-points of its own for the field's response): 40 s on 16 vCPUs (AMD EPYC).", "phonopy, phonon spectrum and thermal properties from given force constants (8 atoms): 3 s on 4 vCPUs (Intel Xeon).", "phonopy, phonon density of states from given force constants (8 atoms): 2 s on 4 vCPUs (Intel Xeon).", "phonopy, phonon dispersion from given force constants (8 atoms): 1 s on 4 vCPUs (Intel Xeon).", "Together these used 30 vCPU-hours."]}}